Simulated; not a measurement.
{"formula": "Ag5HgSbO6", "space_group": "P-31c", "property": "orbital make-up of the electronic states", "method": {"name": "r²SCAN, with Löwdin's projections of the states", "program": "our DFT code", "known_error": "In our tests on 61 crystals, our DFT code and VASP agreed within 0.05 eV on a centre and 1 point on a share nine times in ten, but another choice of orbitals often changes a share by 10 to 60% of itself, and typically moves a centre by 0.1 eV, or by 0.3 for an early metal's d and 0.7 for a metal's p."}, "notes": ["Our DFT code projects the states on free atoms' orbitals, made orthogonal by Löwdin's method, and our own script averages over energy, so counts and shares are approximate.", "A shell's centre is the mean energy of the middle 80% of its filled states, over all its element's atoms, and its marks are the means around their 10% and 90% points. Its count includes its share of the bonds, so a formally empty shell has one too.", "What a shell has below the lowest energy that is counted, as in the 2s bands of N, O and F, is left out, so its count can be short.", "Energies are from the Fermi level, and states are counted down to −12 eV, or −17 for Hg 5d and Sb 5s. A shell may have gaps between its marks, so its centre is a mean and needn't be a level. Weight in a distant band can pull a mark far out, and the centre too.", "Densities of states are of both spins, and are converged to about 5%, except beside narrow peaks and in dips. Those at the Fermi level are averaged over about 0.1 eV, so beside a steep edge they take in its tail.", "The rest of the states lies in shells that aren't named, such as most elements' outer s, or in no orbital, as between the atoms. Most metals' empty p shells aren't projected on, so their neighbours' counts and shares take in part of that weight.", "These states are calculated without spin–orbit coupling, which would split Hg 5d and Sb 5p.", "The remaining notes are on the crystal's structure and ground state.", "r²SCAN puts Cu's and Ag's filled d levels too high, so such a compound's gap is typically 0.8 to 1.5 eV too narrow, and can close."], "values": {"filled_shells": {"Ag 4d": {"electrons_per_atom": 9.8, "centre_eV": -3.03, "lower_mark_eV": -4.7, "upper_mark_eV": -1.2}, "Hg 5d": {"electrons_per_atom": 9.9, "centre_eV": -5.45, "lower_mark_eV": -6.5, "upper_mark_eV": -2.9}, "Sb 5s": {"electrons_per_atom": 0.7, "centre_eV": -8.81, "lower_mark_eV": -9.0, "upper_mark_eV": -5.7}, "Sb 5p": {"electrons_per_atom": 1.1, "centre_eV": -5.4, "lower_mark_eV": -6.6, "upper_mark_eV": -1.9}, "O 2p": {"electrons_per_atom": 5.1, "centre_eV": -3.49, "lower_mark_eV": -6.4, "upper_mark_eV": -0.8}}, "states_at_the_fermi_level_per_eV_per_atom": null, "mean_states_per_eV_per_atom_in_ranges_from_the_fermi_level": {"−1.5 to 0 eV": 0.76, "−0.3 to 0 eV": 0.37, "0 to 0.3 eV": 0.009, "0 to 1.5 eV": 0.038}, "shares_at_the_fermi_level_percent": {"O 2p": 52, "Ag 4d": 36, "Hg 5d": 4, "the rest": 8}, "states_at_the_fermi_level_per_eV_per_atom_of_its_element": null}, "structure": {"cell": {"a": 5.935, "c": 12.35}, "sites": [["Ag", "4e", 0, 0, 0.1185], ["Ag", "6g", 0.5, 0, 0], ["Hg", "2c", "1/3", "2/3", 0.25], ["Sb", "2d", "2/3", "1/3", 0.25], ["O", "12i", 0.0471, 0.3958, 0.658]], "relaxed_in": "r²SCAN", "starting_structure": "a calculated one from the Materials Project"}, "ground_state": {"method": "r²SCAN", "program": "our DFT code", "energy_above_hull_meV_per_atom": 0, "magnetic_order": "none"}, "notes_on_the_results": {"notes": ["No value is given for the states at the Fermi level, since the states vary too steeply with energy there for an average to describe them.", "Within 1.5 eV of the Fermi level the density of states, per eV and atom and averaged over about 0.1 eV, is highest (1.10) at −0.90 eV. Within 1.5 eV of the Fermi level it is lowest (0.010) at +0.15 eV."]}, "run_times": {"this_property": ["Our DFT code, r²SCAN single point with density of states (26 atoms, 147 k-points, 1,014-point k-mesh for the density of states): 46 s on 16 vCPUs (AMD EPYC)."]}}